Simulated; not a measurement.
{"formula": "V5Ni4Pt", "space_group": "P4/mmm", "property": "orbital make-up of the electronic states", "method": {"name": "r²SCAN, with Löwdin's projections of the states", "program": "our DFT code", "known_error": "In our tests on 61 crystals, our DFT code and VASP agreed within 0.05 eV on a centre and 1 point on a share nine times in ten, but another choice of orbitals often changes a share by 10 to 60% of itself, and typically moves a centre by 0.1 eV, or by 0.3 for an early metal's d and 0.7 for a metal's p."}, "notes": ["Our DFT code projects the states on free atoms' orbitals, made orthogonal by Löwdin's method, and our own script averages over energy, so counts and shares are approximate.", "A shell's centre is the mean energy of the middle 80% of its filled states, over all its element's atoms, and its marks are the means around their 10% and 90% points. Its count includes its share of the bonds, so a formally empty shell has one too.", "Energies are from the Fermi level, and states are counted down to −12 eV, or −17 for V 3d. A shell may have gaps between its marks, so its centre is a mean and needn't be a level. Weight in a distant band can pull a mark far out, and the centre too.", "Densities of states are of both spins, and are converged to about 5%, except beside narrow peaks and in dips. Those at the Fermi level are averaged over about 0.1 eV, so beside a steep edge they take in its tail.", "The rest of the states lies in shells that aren't named, such as most elements' outer s, or in no orbital, as between the atoms. Most metals' empty p shells aren't projected on, so their neighbours' counts and shares take in part of that weight.", "These states are calculated without spin–orbit coupling, which would split Pt 5d.", "The remaining notes are on the crystal's structure and ground state.", "r²SCAN can give a metal moments that are too large, or that the real one lacks, and can choose the wrong order."], "structure": {"cell": {"a": 2.578, "c": 18.467}, "sites": [["V", "1a", 0, 0, 0], ["V", "2g", 0, 0, 0.1954], ["V", "2g", 0, 0, 0.3909], ["Ni", "2h", 0.5, 0.5, 0.0978], ["Ni", "2h", 0.5, 0.5, 0.2938], ["Pt", "1d", 0.5, 0.5, 0.5]], "relaxed_in": "r²SCAN", "starting_structure": "a calculated one from the Alexandria database"}, "values": {"filled_shells": {"V 3d": {"electrons_per_atom": 4.0, "centre_eV": -1.89, "lower_mark_eV": -4.3, "upper_mark_eV": -0.4}, "Ni 3d": {"electrons_per_atom": 8.8, "centre_eV": -2.46, "lower_mark_eV": -3.8, "upper_mark_eV": -1.1}, "Pt 5d": {"electrons_per_atom": 8.8, "centre_eV": -4.48, "lower_mark_eV": -6.6, "upper_mark_eV": -1.8}}, "states_at_the_fermi_level_per_eV_per_atom": 0.8, "mean_states_per_eV_per_atom_in_ranges_from_the_fermi_level": {"−1.5 to 0 eV": 1.19, "−0.3 to 0 eV": 0.87, "0 to 0.3 eV": 0.87, "0 to 1.5 eV": 0.9}, "shares_at_the_fermi_level_percent": {"V 3d": 57, "Ni 3d": 33, "Pt 5d": 3, "the rest": 7}, "states_at_the_fermi_level_per_eV_per_atom_of_its_element": {"V 3d": 0.91, "Ni 3d": 0.66, "Pt 5d": 0.22}}, "ground_state": {"method": "r²SCAN", "program": "our DFT code", "energy_above_hull_meV_per_atom": 94, "magnetic_order": "antiferromagnetic"}, "notes_on_the_results": {"notes": ["Within 1.5 eV of the Fermi level the density of states, per eV and atom and averaged over about 0.1 eV, is highest (1.46) at −1.20 eV. Within 1.5 eV of the Fermi level it is lowest (0.67) at +1.40 eV."]}, "run_times": {"this_property": ["Our DFT code, r²SCAN single point with density of states (20 atoms, 300 k-points, 1,296-point k-mesh for the density of states, spin-polarised): 91 s on 16 vCPUs (AMD EPYC)."]}}